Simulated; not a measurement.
{"formula": "WMo2Se4S2", "space_group": "P3m1", "property": "refractive index and optical absorption", "method": {"name": "r²SCAN+rVV10 by independent particles, moved to HSE06's gap, without excitons, local fields, phonons or spin–orbit coupling", "program": "dft", "known_error": "In our tests on 54 crystals with direct gaps over 1.2 eV, it missed the refractive index measured below the gap by 3% on average, while Abbe numbers were about a quarter too high, and absorption near the edge was often only half the measured."}, "notes": ["Local fields would lower the index and the absorption most for light polarised perpendicular to its layers. In our tests on four layered semiconductors, that index less the one within the layers was 0.2 to 0.6 too high, so a large birefringence may be half the real one, and a small one many times too small or of the wrong sign. If p, d or f levels of W form a band edge, spin–orbit coupling mixes them, which can brighten a weak or forbidden transition, though not one that parity forbids, and can shrink the spread between polarisations.", "The onsets share the error of HSE06's gap. In our tests on 150 semiconductors to which it gave 1 to 4 eV, HSE06 missed the measured gap by 0.3 eV on average, and was up to about 1 eV too narrow in ionic ones."], "caution": "Some of these results are doubtful; see the notes after them.", "structure": {"cell": {"a": 3.255, "c": 19.965}, "sites": [["W", "1a", 0, 0, 0], ["Mo", "1a", 0, 0, 0.3498], ["Mo", "1b", "1/3", "2/3", 0.6801], ["Se", "1a", 0, 0, 0.5962], ["Se", "1a", 0, 0, 0.7639], ["Se", "1b", "1/3", "2/3", 0.2659], ["Se", "1b", "1/3", "2/3", 0.4337], ["S", "1b", "1/3", "2/3", 0.0769], ["S", "1b", "1/3", "2/3", 0.9231]], "relaxed_in": "r²SCAN+rVV10", "starting_structure": "a calculated one from the Alexandria database"}, "values": {"refractive_index_at_long_wavelengths": 3.45, "electronic_permittivity": 12.0, "refractive_index_at_589_nm": 4.32, "refractive_index_at_589_nm_by_polarisation": {"across c": 4.87, "along c": 3.21}, "birefringence_at_long_wavelengths": 0.763, "birefringence_at_589_nm": 1.657, "abbe_number": null, "onset_of_direct_absorption_at_1_per_μm_eV": 1.91, "onset_above_band_gap_eV": 0.74, "onset_of_direct_absorption_at_10_per_μm_eV": 2.08, "direct_absorption_at_589_nm_per_μm": 11, "efficiency_of_an_ideal_solar_cell_0.5_μm_thick_by_direct_absorption_percent": 13.7}, "ground_state": {"method": "r²SCAN+rVV10", "program": "dft", "energy_above_hull_meV_per_atom": 21, "magnetic_order": "none"}, "notes_on_the_results": {"notes": ["Every transition is moved up by 0.29 eV, which makes the least direct gap 1.32 eV, as in HSE06. The band gap in HSE06 is 1.18 eV, and without phonons nothing is absorbed between the two.", "The transition across r²SCAN+rVV10's least direct gap, at H, is weak: its Kane energy 2|p|²/m is 0.01 eV, as a mean over polarisations (0.02 across c and 0.00 along c). The first transition at that point whose mean Kane energy is 1 eV or more lies 0.62 eV higher.", "Direct absorption that is under 1 per μm, but can still matter in a thick piece, begins at the least direct gap of 1.32 eV.", "Some polarisation reaches 1 per μm at 1.91 eV, and at 2.55 eV all of them do, a spread of 0.65 eV. By axis, it is first reached at 1.91 eV across c and 2.55 eV along c.", "Up to 8 eV, the mean ε₂, smoothed, has peaks of 16 at 3.5 eV and 13 at 5.7 eV.", "Light of 589 nm lies above the direct gap, so the index there is the real part of a complex one, which we haven't tested and which can change fast with the wavelength. The mean index rises by 0.1848 from 656 to 486 nm, for an Abbe number of 17.9, which doesn't count, since the crystal absorbs at or near those wavelengths.", "The mean indices, the absorption, its onsets and the efficiency are from n and k averaged over the three principal polarisations, whose permittivities are the eigenvalues of the complex tensor. The electronic permittivity is the mean of those eigenvalues in the static limit, and so needn't be the mean index squared. At 589 nm the three polarisations have indices of 3.21, 4.87 and 4.87, and coefficients 4πk/λ of 0.03, 17 and 17 per μm. Where the polarisations differ much, a real film or powder can be far from their mean, depending on its grains' size and orientation.", "Sunlight (AM1.5G) offers 41.2 mA/cm² above the band gap of 1.18 eV, of which a film 500 nm thick on a mirror, with no reflection at its front, absorbs 17.3 by direct transitions. With only the radiative loss of a perfect absorber with that gap, a film's efficiency would be 13.7%.", "Spin–orbit coupling, which is left out, narrows the least direct gap by 0.11 eV, and may move the onsets by as much.", "The remaining notes are on the crystal's structure and ground state.", "At its size, the gap in r²SCAN+rVV10 is typically 20 to 40% too narrow, by our tests, and can be under half the real one."]}, "run_times": {"this_property": ["HSE06 single point with band energies (9 atoms, 144 k-points, bands at 3 k-points): 66 s on 16 vCPUs (AMD EPYC).", "HSE06 single point (9 atoms, 144 k-points): 55 s on 16 vCPUs (AMD EPYC).", "r²SCAN+rVV10 single point with independent-particle optics, 2 runs (9 atoms, 225 k-points): 36 s (1 k-point for the optics, 29 empty bands) and 6.2 min (51 empty bands) on 4 vCPUs (AMD EPYC).", "Together these used 60 vCPU-minutes."]}}